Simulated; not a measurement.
{"film": "Ir", "face": "Ir(111)", "precursor": "IrCl(CO)3", "co_reactants": ["SiH(CH3)3"], "about": "A calculated cycle of thermal atomic layer deposition (ALD), in growth on one face of the film itself, so it says nothing of nucleation on another material. Its values are calculated, and use a measurement only where they say so. The precursor and the process may never have been tried, and volatility wasn't calculated. * marks an adsorbed species, (g) a gas and (s) a solid. Formulas show which atoms are joined, and no multiple bonds.", "caveat": "In rev-vdW-DF2's tests of this slab with Cl, CO and an adatom, a finer k-mesh than the energies' moved an energy of adsorption by up to 0.02 eV (1.0%), a wider cell (where the site was the same) by 0.05 eV (2.3%), and more held layers by 0.06 eV (2.9%), where the percentages are of those energies' mean size.", "series": ["Thermal ALD on Ir(111) with SiH(CH3)3, in which the metal's precursor changes", "Thermal ALD on Ir(111) from IrCl(CO)3, in which the co-reactant changes", "Thermal ALD from IrCl(CO)3 and SiH(CH3)3, in which the film or its face changes"], "conditions": "IrCl(CO)3 at 10 Pa for 2 s, then SiH(CH3)3 at 100 Pa for 10 s, each followed by 5 s in vacuum.", "method": {"slab": "The slab was cut from the crystal at rev-vdW-DF2's lattice (a = 3.859 Å), and is 11.1 Å thick, with its lowest 67% of atoms held.", "dft": "Plane-wave PAW DFT in our DFT code. Each adsorbed fragment and each step was calculated alone on a slab about 11 to 14 Å wide. Learned potentials proposed poses and paths, and rev-vdW-DF2 gave the structures and the adsorbates' harmonic vibrations. r²SCAN+rVV10, optB88-vdW and RPBE are single points on those. optB88-vdW is close kin to rev-vdW-DF2, so their agreement shows little. RPBE has no dispersion, and can leave a molecule unbound on those structures, which acts as a false barrier to its landing, so its kinetics means little for bulky precursors.", "network": "The steps were listed by rule: the loss of each ligand, the scissions of small fragments, chosen transfers of H and of ligands, and the ways to volatile products. A step outside that list may be faster. A metal complex or silane that any of our cycles doses is taken only in the pose in which it lands, even where a step makes it on the face. Some have a form that is lower by 0.2 to about 2 eV, so such a step can be far too slow. No step here joins C* to C2*, which can matter. ", "rates": "Harmonic transition-state theory, on the adsorbates' own modes less a saddle's lowest, with those under 50 cm⁻¹ raised to that, and ideal gases with their full entropy. There's no tunnelling, and equivalent paths count once. Diffusion and a molecule's landing in its adsorbed state are assumed to have no barrier. An atom joins or leaves a solid, with no barrier, as a bare adatom. On a flat face a lone one usually lies well above the solid, so the last ligand may leave more easily at a real step or island. A metal atom can also do so with one of the face's O, as at a kink, and in a further run with one halogen. Either can give etching, which may or may not be real. Where DFT's layers of a compound film's own elements, or of Al or Zn, gather into islands, atoms also pass straight between those and the solids, which can speed etching as well as growth, though a step's values are a lone adatom's. Other atoms first have to leave theirs.", "simulation": "Our own mean-field rate equations, with 15 sites a nm² and nothing fitted to measurements, ran from the clean face for up to 100 cycles. Residues can go on building up for thousands, so even a growth that isn't marked as still changing may later fall, or stop. By-products never return, one with a metal, Si or B but no C or H leaves no faster than its vapour pressure in that functional allows (where it isn't also a reactant, and the calculated solids and 100 Pa of O2 can make it up; RPBE's is often many powers of ten above the others', and can give false etching), and the face keeps its structure. In a cycle, residues stay on top and block the face, and a solid that their chemical potentials favour is only noted. The precursor was also run by itself, on the steps that all its cycles on this face share, and once more with its metal's carbides, nitrides, oxides and phosphides free to grow and one atomic layer of the film within reach. Any carbon of its own can also become graphite, with no barrier, in a third such run, and in no other. In those three its own O, and its N except on a nitride, are crowded as its other fragments are. No other solid has a surface of its own, so the model can miss the growth of an oxide that ends a real window. The cycles ended sooner only where they repeated exactly, or were very slow to integrate. Any others are marked as still changing if their deposit varied by over 5% plus 0.005 atoms a nm² in the last 30, unless they swing. A swing's mean can depend on the time steps. Si or B that nothing takes up stays adsorbed, so its dose limits itself by assumption. Bare foreign adatoms that are under 1e-20 a site name no solid, unless the face also holds islands of them, or bare carbon chains. A gas whose solids weren't calculated is assumed to have another halide's vapour pressure: IrCl3 takes IrI3's. In rev-vdW-DF2 at 300 °C, 37 pairs of one metal's like chlorides, bromides and iodides, of which at least one was under 100 Pa, differed by a mean 0.8 powers of ten (6% of the free energy of vaporisation), and Mo's and Rh's fluorides by up to 4.", "crowding": "A fragment's binding weakens as in DFT's layers of it, or of one with the same two or more atoms other than H, and steeply beyond the densest, which a small cell can make too sharp for a large ligand. Any other, and NH3, is raised by the layer's spreading pressure times its van der Waals footprint, and if it's volatile by at most its binding. Any attraction in DFT's layers is left out, unless single atoms gather into islands. A gas with a calculated vapour pressure counts as volatile above 1e-4 Pa, a sharp switch that can itself start or stop the growth. Only this cycle's own layers lend their curves, so another cycle on this face may crowd the same fragment differently. A molecule that may lie on top of the layer takes almost no room, so one that evaporates slowly can pile up past a layer. A metal complex's saddle is raised as its reactants are, and any other by the mean of its two sides. There are no hydrogen bonds between unlike species, so NH3 and H2O are hindered too much. In 5678 of our rev-vdW-DF2 calculations of a fragment or a saddle in a layer of another, made after this rule was chosen, the mean rise was 0.52 eV, and 0.80 eV by this rule, whose mean error was 0.50 eV (77% of the rises' mean size). 40% of those layers were of O, CO, Cl or F, and 75% on pure metals. A full layer can jam, since a step's products need their whole size in it, which can give a false lack of growth. Growth can be very sensitive to those sizes: making one residue 7% smaller cut one cycle's a hundredfold, and giving fragments that differ only in H their own sizes, in place of one, moved some onsets by over 200 K, in several functionals alike. The model also assumes that H crowds only H, that bare metal atoms crowd only each other, that a co-reactant's own O, N, halogen, Si, B, Al or Zn species crowd only each other (but for O beside a halide or oxide precursor), and that all the rest crowd each other. In DFT's layers those groups do crowd each other. The assumption stands in for a real layer's defects and for reactions on top of it, so the groups' amounts can add up to more than a real face holds. One further run has a single group."}, "checks_against_measurements": ["This model missed our pass mark against published processes (70% of each outcome right, and temperatures within 50 K, better than guessing their median and 75% in order). So did an earlier version, whose cases guided its changes. It ran at its own doses, on flat faces, and is fitted to no case, but wasn't built blind to any. Growth counted, self-limited or not, at any temperature that the paper tried, unless one foreign solid stayed favoured. The figures are rev-vdW-DF2's. Its new cases are too few for a pass. Of 6 processes that grew the metal, it grew it in 3, but all of those are just old cases with one more dose. In 6 that grew an oxide or a nitride, it grew no metal, but nothing else either. For 7 precursors, its temperatures of decomposition were a mean 219 K from the published ones (42% of the absolute temperature; +162 K with its sign), or 120 K (23%; +40 K) if their carbon can become graphite, against 85 K for guessing their median. Many of the published ones are only upper bounds, and one is disputed. On the old cases, which are no test of the changes, it grew the metal in 19 of the 24 that did (RPBE in 4, and rev-vdW-DF2 in 2 if every adsorbate crowds every other), and wrongly in 3 of the 11 that didn't. It was off by 78 K (16%; +58 K) in 18 lowest reported temperatures of growth, against 47 K for guessing, and by 267 K (50%; +255 K) in 8 of decomposition, or 126 K (24%; +37 K) with graphite, against 86 K. Temperatures outside 50 to 650 °C count as those ends, and without graphite 9 of the 15 precursors didn't decompose below 650 °C. Most of the processes that grew the metal burn the ligands of Ru, Rh or Ir, and none confirms the model's growth from a chloride, or of a silicide or an aluminide.", "Against the tabulated enthalpies of 26 whole reactions of 12 precursors (halides, carbonyls and RuO₄), for each molecule of precursor, the mean absolute error was 1.57 eV (47% of the mean size) in rev-vdW-DF2, 1.59 (47%) in r²SCAN+rVV10, 1.94 (57%) in optB88-vdW and 1.76 (52%) in RPBE. Every one was too far uphill in every method, so the methods' spread doesn't show this error. VASP repeated three of them in all but RPBE, and was a further 0.05 to 0.36 eV uphill (2% to 13% of the error). In rev-vdW-DF2, 93 differences between them of over 0.3 eV (5.1 on average) were 15% off, and 95% had the right sign. So rev-vdW-DF2 missed our pass mark (0.5 eV and 15%). For 3 that burn two precursors' ligands, the mean absolute error was 5.53 eV (8.9% of the mean size) in rev-vdW-DF2, 4.46 (7.1%) in r²SCAN+rVV10, 5.67 (9.1%) in optB88-vdW and 4.88 (7.8%) in RPBE. So rev-vdW-DF2 missed our pass mark (the same).", "Against 15 barriers of small molecules on Ru, Rh, Ir and NiAl, derived from measurements (three are those of functionals that match molecular beams, one of them RPBE), the mean absolute error was 0.41 eV (46% of the mean size) in rev-vdW-DF2, 0.50 (55%) in r²SCAN+rVV10, 0.35 (39%) in optB88-vdW and 0.16 (18%) in RPBE. On average rev-vdW-DF2 put the 7 from the gas 0.56 eV (77%) too low, the 5 splittings on the surface 0.29 eV (31%) too low and the 3 recombinations 0.28 eV (22%) too high. In rev-vdW-DF2, 29 differences between them of over 0.2 eV (0.87 on average) were 58% off, and 86% had the right sign. So rev-vdW-DF2 missed our pass mark (0.2 eV and 25%, with differences under 50% off and 85% right in sign). RPBE met it. Trends between faces are barely tested. No measured case had a halogen, a precursor or a large ligand, or was on Mo or a silicide.", "Against 9 binding energies of H, O and small molecules on Ru, Rh and Ir, derived from measurements, the mean absolute error was 0.33 eV (29% of the mean size) in rev-vdW-DF2, 0.49 (43%) in r²SCAN+rVV10, 0.33 (29%) in optB88-vdW and 0.29 (25%) in RPBE. In rev-vdW-DF2, all of them were too strong. RPBE's error is mostly that of NH₃ and two alkanes, which it binds too weakly or not at all. In rev-vdW-DF2, 7 differences between them of over 0.2 eV (0.61 on average) were 25% off, and 100% had the right sign. So rev-vdW-DF2 missed our pass mark (0.2 eV and 25%, with differences under 50% off and 85% right in sign). Trends between faces are barely tested. No measured case had a halogen, a precursor or a large ligand, or was on Mo or a compound."], "this_network": {"fragments": 76, "steps": {"with a saddle": 101, "with no saddle on their lowest proposed path": 5, "with an estimated top": 7, "dropped, since a fragment of theirs falls apart by itself": 11}, "layers": 14}, "how_steps_are_given": "Each functional's list is the reaction energy and the barrier (electronic, in eV), and log10 of the rate constant per second at 200, 300 and 400 °C. All are for the bare face, and count from reactants that lie apart, so crowding changes them. A rate is the constant times each reactant's coverage, and a landing's is for one site at its dose's pressure. The bonds and the prefactor are rev-vdW-DF2's, and the prefactor goes with the electronic barrier at 300 °C. The lists of fastest steps rank only scissions, chosen transfers and desorption, and not additions or most other reverse steps, which may be faster.", "cycle": {"simulation": "rev-vdW-DF2's at 200 °C", "outcome": "self-limited growth, with solid C favoured", "its last cycle's balance for each Ir atom, to two figures, without traces but with side reactions, which an endless supply of gas can make huge": "IrCl(CO)3(g) + 0.26 SiH(CH3)3(g) → Ir(s) + 0.26 SiHCl3(g) + 0.39 C2H2(g) + 3 CO(g) + 0.67 H2(g) + 0.22 HCl(g)", "doubt": "For its gases to leave at 200 °C, the model's crowding has to weaken their binding: C2H2's by at least 1.3 eV. On a real face they may stay, or react in another way.", "route": "One closed route along that cycle's net flows, for one unit of Ir. Others run beside it, so its net reaction needn't be the balance.", "net": {"reaction": "IrCl(CO)3(g) + 2/7 SiH(CH3)3(g) → Ir(s) + 2/7 SiHCl3(g) + 3/7 C2H2(g) + 3 CO(g) + 11/14 H2(g) + 1/7 HCl(g)", "electronic energy, and free energy at 200, 300 and 400 °C with each gas at 1 bar, in eV": {"rev-vdW-DF2": [2.98, 0.53, 0.08, -0.35], "r²SCAN+rVV10": [3.19, 0.74, 0.3, -0.14], "optB88-vdW": [2.97, 0.52, 0.08, -0.36], "RPBE": [3.09, 0.64, 0.2, -0.24]}, "agreement": "The functionals agree on the sign at 300 °C, where they differ by up to 0.22 eV, or 133% of its mean size.", "by_other_methods": {"about": "Enthalpy at 298 K, partly from measurement. The gases and the solid's free atoms are in each method, in Gaussians, with rev-vdW-DF2's vibrations. The atoms condense by their elements' measured enthalpies of sublimation (CRC Handbook, 2000), and a compound forms from its elements in rev-vdW-DF2. It has no spin–orbit coupling, whose lowering of a heavy atom would put deposition further downhill. No rate or simulation uses it. Against the tabulated enthalpies of 12 reductions of gaseous halides and oxides by H₂, the mean absolute error was 0.46 eV (20% of the mean size) in ωB97M-V, 0.55 (23%) in ωB97M(2) and 0.35 (15%) in CCSD(T). So ωB97M-V missed our pass mark (0.5 eV and 15%). On the 26 reactions by which the slabs' methods were checked, the mean absolute error was 0.72 eV (21% of the mean size) in ωB97M-V, 0.85 (25%) in ωB97M(2) and 0.32 (9.4%) in CCSD(T). On the 3 that burn ligands, the mean absolute error was 1.68 eV (2.7% of the mean size) in ωB97M-V, 1.68 (2.7%) in ωB97M(2) and 0.32 (2.1%) in CCSD(T) (on the 1 that gave a value). No scored case had Rh or Ir.", "enthalpy_at_25_°C_eV": {"CCSD(T)": 2.16, "ωB97M-V": 1.97, "ωB97M(2)": 2.72}}}, "doses": [{"dose": "IrCl(CO)3", "sum": "IrCl(CO)3(g) + 3/7 CH3C* + 4/7 SiCl* → Ir(s) + 2/7 SiHCl3(g) + 2/7 SiCl2* + 3/7 C2H2(g) + 3 CO(g) + 1/7 HCl(g)", "steps": [{"step": "IrCl(CO)3(g) → IrCl(CO)3*", "rev-vdW-DF2": [-3.33, 0.0, 3.7, 3.6, 3.6], "r²SCAN+rVV10": [-3.95, 0.0, 3.7, 3.6, 3.6], "optB88-vdW": [-3.24, 0.0, 3.7, 3.6, 3.6], "RPBE": [-1.56, 0.0, 3.7, 3.6, 3.6]}, {"step": "IrCl(CO)3* → IrCl(CO)2* + CO*, with no saddle by assumption", "note": "Many starts of IrCl(CO)3* fell apart as they relaxed on the learned potential PET-MAD, so the simulation lets it split and rejoin with no saddle, beside any path that has one. DFT didn't test that.", "reaction_energy_eV": {"rev-vdW-DF2": -0.59, "r²SCAN+rVV10": -0.6, "optB88-vdW": -0.61, "RPBE": -0.77}}, {"step": "IrCl(CO)2* → IrCl(CO)* + CO*", "rev-vdW-DF2": [-0.39, 0.41, 8.8, 9.6, 10.1], "r²SCAN+rVV10": [-0.48, 0.4, 9.0, 9.7, 10.2], "optB88-vdW": [-0.37, 0.41, 8.9, 9.6, 10.2], "RPBE": [-0.35, 0.41, 8.9, 9.6, 10.2], "bonds_at_the_saddle": "Ir–C 3.17 Å", "log10_prefactor": 13.2}, {"step": "IrCl(CO)* → IrCl* + CO*", "rev-vdW-DF2": [-0.28, 0.41, 9.0, 9.8, 10.3], "r²SCAN+rVV10": [-0.27, 0.46, 8.5, 9.4, 10.0], "optB88-vdW": [-0.31, 0.37, 9.4, 10.1, 10.6], "RPBE": [-0.58, 0.18, 11.5, 11.8, 12.0], "bonds_at_the_saddle": "Ir–C 2.63 Å", "log10_prefactor": 13.4}, {"step": "CH3C* → CH2C* + H*", "times": "3/7", "rev-vdW-DF2": [0.2, 0.93, 3.9, 5.5, 6.6], "r²SCAN+rVV10": [0.08, 0.85, 4.8, 6.2, 7.1], "optB88-vdW": [0.26, 1.02, 3.0, 4.7, 5.9], "RPBE": [0.36, 1.09, 2.2, 4.1, 5.4], "bonds_at_the_saddle": "C–H 1.57 Å", "log10_prefactor": 13.6}, {"step": "IrCl* → Ir* + Cl*", "rev-vdW-DF2": [0.87, 1.1, 0.7, 2.8, 4.2], "r²SCAN+rVV10": [0.85, 1.14, 0.4, 2.5, 4.0], "optB88-vdW": [0.91, 1.09, 0.9, 2.9, 4.3], "RPBE": [1.25, 1.41, -2.5, 0.1, 2.0], "bonds_at_the_saddle": "Ir–Cl 3.48 Å", "log10_prefactor": 12.5}, {"step": "SiCl* + Cl* → SiCl2*", "times": "4/7", "rev-vdW-DF2": [0.27, 0.46, 8.0, 8.9, 9.5], "r²SCAN+rVV10": [0.38, 0.59, 6.6, 7.7, 8.5], "optB88-vdW": [0.19, 0.39, 8.8, 9.5, 10.0], "RPBE": [0.14, 0.37, 9.0, 9.7, 10.2], "bonds_at_the_saddle": "Si–Cl 2.63 Å", "log10_prefactor": 12.9}, {"step": "SiCl2* + Cl* → SiCl3*", "times": "2/7", "rev-vdW-DF2": [0.48, 0.82, 3.7, 5.3, 6.4], "r²SCAN+rVV10": [0.62, 0.93, 2.6, 4.3, 5.5], "optB88-vdW": [0.33, 0.77, 4.3, 5.8, 6.8], "RPBE": [0.23, 0.76, 4.4, 5.8, 6.8], "bonds_at_the_saddle": "Cl–Si 2.49 Å", "log10_prefactor": 12.5}, {"step": "CO* → CO(g)", "times": "3", "rev-vdW-DF2": [2.18, 2.18, -6.5, -2.7, 0.0], "r²SCAN+rVV10": [2.43, 2.43, -9.2, -4.8, -1.8], "optB88-vdW": [2.13, 2.13, -6.0, -2.3, 0.4], "RPBE": [1.8, 1.8, -2.5, 0.7, 2.9], "log10_prefactor": 16.5}, {"step": "Ir* → Ir(s)", "reaction_energy_eV": {"rev-vdW-DF2": -1.83, "r²SCAN+rVV10": -1.93, "optB88-vdW": -1.73, "RPBE": -1.72}}, {"step": "SiCl3* + H* → SiHCl3*, with no saddle by assumption", "times": "2/7", "note": "Many starts of SiHCl3* fell apart as they relaxed on the learned potential PET-MAD, so the simulation lets it split and rejoin with no saddle, beside any path that has one. DFT didn't test that.", "reaction_energy_eV": {"rev-vdW-DF2": 1.83, "r²SCAN+rVV10": 2.07, "optB88-vdW": 1.68, "RPBE": 1.5}}, {"step": "SiHCl3* → SiHCl3(g)", "times": "2/7", "rev-vdW-DF2": [0.46, 0.46, 11.6, 12.2, 12.7], "r²SCAN+rVV10": [0.63, 0.63, 9.7, 10.7, 11.4], "optB88-vdW": [0.57, 0.57, 10.4, 11.2, 11.8], "RPBE": [-0.41, 0.0, 13.0, 13.1, 13.1], "log10_prefactor": 16.3}, {"step": "CH2C* + H* → CH2CH*", "times": "3/7", "rev-vdW-DF2": [0.45, 0.62, 6.2, 7.3, 8.1], "r²SCAN+rVV10": [0.6, 0.64, 5.5, 6.8, 7.7], "optB88-vdW": [0.39, 0.65, 6.0, 7.1, 8.0], "RPBE": [0.42, 0.62, 6.3, 7.4, 8.2], "bonds_at_the_saddle": "C–H 1.39 Å", "log10_prefactor": 12.8}, {"step": "CH2CH* → C2H2* + H*", "times": "3/7", "rev-vdW-DF2": [-0.35, 0.32, 10.6, 11.1, 11.4], "r²SCAN+rVV10": [-0.48, 0.21, 11.8, 12.0, 12.2], "optB88-vdW": [-0.29, 0.42, 9.5, 10.2, 10.6], "RPBE": [-0.29, 0.38, 10.0, 10.5, 10.9], "bonds_at_the_saddle": "C–H 1.37 Å", "log10_prefactor": 13.8}, {"step": "C2H2* → C2H2(g)", "times": "3/7", "rev-vdW-DF2": [3.06, 3.06, -14.7, -9.2, -5.3], "r²SCAN+rVV10": [3.38, 3.38, -18.1, -12.0, -7.7], "optB88-vdW": [2.89, 2.89, -13.0, -7.7, -4.0], "RPBE": [2.31, 2.31, -6.8, -2.6, 0.3], "log10_prefactor": 17.7}, {"step": "Cl* + H* → HCl*", "times": "1/7", "rev-vdW-DF2": [1.17, 1.19, 1.1, 3.2, 4.7], "r²SCAN+rVV10": [1.36, 1.38, -1.0, 1.5, 3.3], "optB88-vdW": [1.11, 1.14, 1.6, 3.6, 5.1], "RPBE": [0.96, 1.01, 2.9, 4.8, 6.1], "bonds_at_the_saddle": "Cl–H 1.37 Å", "log10_prefactor": 13.7}, {"step": "HCl* → HCl(g)", "times": "1/7", "rev-vdW-DF2": [0.27, 0.27, 11.3, 11.7, 11.9], "r²SCAN+rVV10": [0.39, 0.39, 10.0, 10.6, 11.0], "optB88-vdW": [0.28, 0.28, 11.3, 11.6, 11.9], "RPBE": [-0.22, 0.0, 13.0, 13.1, 13.1], "log10_prefactor": 14.1}]}, {"dose": "SiH(CH3)3", "sum": "2/7 SiH(CH3)3(g) + 2/7 SiCl2* → 11/14 H2(g) + 3/7 CH3C* + 4/7 SiCl*", "steps": [{"step": "SiH(CH3)3(g) → SiH(CH3)3*", "times": "2/7", "rev-vdW-DF2": [-0.43, 0.0, 5.0, 4.9, 4.9], "r²SCAN+rVV10": [-0.56, 0.0, 5.0, 4.9, 4.9], "optB88-vdW": [-0.55, 0.0, 5.0, 4.9, 4.9], "RPBE": [0.34, 0.34, -0.9, -0.1, 0.5]}, {"step": "SiH(CH3)3* → Si(CH3)3* + H*, with no saddle by assumption", "times": "2/7", "note": "Many starts of SiH(CH3)3* fell apart as they relaxed on the learned potential PET-MAD, so the simulation lets it split and rejoin with no saddle, beside any path that has one. DFT didn't test that.", "reaction_energy_eV": {"rev-vdW-DF2": -1.47, "r²SCAN+rVV10": -1.7, "optB88-vdW": -1.39, "RPBE": -1.08}}, {"step": "Si(CH3)3* → Si(CH3)2* + CH3*", "times": "2/7", "rev-vdW-DF2": [-0.51, 0.27, 9.9, 10.4, 10.7], "r²SCAN+rVV10": [-0.58, 0.2, 10.6, 10.9, 11.2], "optB88-vdW": [-0.41, 0.39, 8.6, 9.3, 9.8], "RPBE": [-0.42, 0.45, 7.9, 8.7, 9.3], "bonds_at_the_saddle": "Si–C 2.04 Å", "log10_prefactor": 12.7}, {"step": "Si(CH3)2* → SiCH3* + CH3*", "times": "2/7", "rev-vdW-DF2": [-0.41, 0.21, 9.6, 10.0, 10.3], "r²SCAN+rVV10": [-0.49, 0.12, 10.6, 10.8, 11.0], "optB88-vdW": [-0.36, 0.31, 8.6, 9.2, 9.6], "RPBE": [-0.35, 0.33, 8.3, 8.9, 9.4], "bonds_at_the_saddle": "Si–C 2.09 Å", "log10_prefactor": 11.9}, {"step": "SiCl2* → SiCl* + Cl*", "times": "2/7", "rev-vdW-DF2": [-0.27, 0.19, 10.9, 11.2, 11.5], "r²SCAN+rVV10": [-0.38, 0.22, 10.6, 11.0, 11.3], "optB88-vdW": [-0.19, 0.2, 10.8, 11.1, 11.4], "RPBE": [-0.14, 0.23, 10.4, 10.9, 11.2], "bonds_at_the_saddle": "Si–Cl 2.63 Å", "log10_prefactor": 12.9}, {"step": "SiCH3* + Cl* → SiClCH3*", "times": "2/7", "rev-vdW-DF2": [0.24, 0.39, 8.8, 9.5, 10.0], "r²SCAN+rVV10": [0.36, 0.51, 7.4, 8.4, 9.1], "optB88-vdW": [0.16, 0.31, 9.6, 10.2, 10.6], "RPBE": [0.12, 0.29, 9.8, 10.3, 10.7], "bonds_at_the_saddle": "Si–Cl 2.62 Å", "log10_prefactor": 12.9}, {"step": "SiClCH3* → SiCl* + CH3*", "times": "2/7", "rev-vdW-DF2": [0.0, 0.64, 5.9, 7.0, 7.8], "r²SCAN+rVV10": [-0.03, 0.6, 6.3, 7.3, 8.1], "optB88-vdW": [0.01, 0.68, 5.3, 6.6, 7.5], "RPBE": [-0.04, 0.65, 5.7, 6.9, 7.7], "bonds_at_the_saddle": "C–Si 2.17 Å", "log10_prefactor": 12.6}, {"step": "CH3* → CH2* + H*", "times": "6/7", "rev-vdW-DF2": [-0.09, 0.31, 9.7, 10.1, 10.3], "r²SCAN+rVV10": [-0.17, 0.24, 10.5, 10.7, 10.9], "optB88-vdW": [0.0, 0.43, 8.5, 9.1, 9.5], "RPBE": [0.06, 0.45, 8.2, 8.9, 9.3], "bonds_at_the_saddle": "C–H 1.51 Å", "log10_prefactor": 12.8}, {"step": "CH2* → CH* + H*", "times": "6/7", "rev-vdW-DF2": [-0.74, 0.07, 12.2, 12.3, 12.4], "r²SCAN+rVV10": [-0.85, 0.06, 12.4, 12.4, 12.5], "optB88-vdW": [-0.67, 0.11, 11.9, 12.0, 12.1], "RPBE": [-0.67, 0.1, 11.9, 12.0, 12.2], "bonds_at_the_saddle": "C–H 1.13 Å", "log10_prefactor": 13.0}, {"step": "2 CH* → C2H2*", "times": "3/7", "rev-vdW-DF2": [0.63, 1.26, -0.6, 1.8, 3.5], "r²SCAN+rVV10": [0.71, 1.31, -1.2, 1.3, 3.0], "optB88-vdW": [0.56, 1.23, -0.3, 2.0, 3.6], "RPBE": [0.58, 1.23, -0.3, 2.0, 3.6], "bonds_at_the_saddle": "C–C 2.33 Å", "log10_prefactor": 12.9}, {"step": "C2H2* + H* → CH2CH*", "times": "3/7", "rev-vdW-DF2": [0.35, 0.67, 5.7, 6.9, 7.8], "r²SCAN+rVV10": [0.48, 0.69, 5.4, 6.7, 7.6], "optB88-vdW": [0.29, 0.71, 5.3, 6.6, 7.5], "RPBE": [0.29, 0.67, 5.7, 6.9, 7.8], "bonds_at_the_saddle": "C–H 1.37 Å", "log10_prefactor": 12.8}, {"step": "CH2CH* → CH2C* + H*", "times": "3/7", "rev-vdW-DF2": [-0.45, 0.17, 12.1, 12.3, 12.5], "r²SCAN+rVV10": [-0.6, 0.04, 13.0, 13.1, 13.1], "optB88-vdW": [-0.39, 0.26, 11.2, 11.6, 11.8], "RPBE": [-0.42, 0.19, 11.9, 12.1, 12.3], "bonds_at_the_saddle": "C–H 1.39 Å", "log10_prefactor": 13.8}, {"step": "CH2C* + H* → CH3C*", "times": "3/7", "rev-vdW-DF2": [-0.2, 0.73, 5.4, 6.7, 7.7], "r²SCAN+rVV10": [-0.08, 0.77, 4.9, 6.4, 7.3], "optB88-vdW": [-0.26, 0.76, 5.0, 6.4, 7.4], "RPBE": [-0.36, 0.73, 5.4, 6.7, 7.7], "bonds_at_the_saddle": "C–H 1.57 Å", "log10_prefactor": 13.1}, {"step": "2 H* → H2*", "times": "11/14", "rev-vdW-DF2": [0.96, 1.01, 4.0, 6.0, 7.3], "r²SCAN+rVV10": [1.18, 1.19, 2.2, 4.4, 6.0], "optB88-vdW": [0.88, 0.95, 4.7, 6.5, 7.8], "RPBE": [0.77, 0.93, 4.9, 6.7, 7.9], "bonds_at_the_saddle": "H–H 0.76 Å", "log10_prefactor": 14.9}, {"step": "H2* → H2(g)", "times": "11/14", "rev-vdW-DF2": [0.05, 0.05, 11.1, 11.0, 11.0], "r²SCAN+rVV10": [0.06, 0.06, 11.0, 10.9, 10.9], "optB88-vdW": [0.06, 0.06, 11.0, 10.9, 10.9], "RPBE": [-0.02, 0.0, 11.8, 11.6, 11.5], "log10_prefactor": 11.4}]}]}, "competing_reactions": {"fastest_steps_of_each_reactant_and_ligand": {"IrCl(CO)3*": [{"step": "IrCl(CO)3* → IrCl(CO)2* + CO*", "rev-vdW-DF2": [-0.59, 0.02, 12.4, 12.5, 12.5], "r²SCAN+rVV10": [-0.6, 0.02, 12.4, 12.4, 12.5], "optB88-vdW": [-0.61, 0.03, 12.4, 12.4, 12.4], "RPBE": [-0.77, 0.02, 12.4, 12.5, 12.5], "bonds_at_the_saddle": "Ir–C 2.74 Å", "log10_prefactor": 12.7}, {"step": "IrCl(CO)3* → Ir(CO)3* + Cl*", "rev-vdW-DF2": [-0.18, 0.13, 11.3, 11.5, 11.7], "r²SCAN+rVV10": [-0.14, 0.19, 10.6, 11.0, 11.2], "optB88-vdW": [-0.15, 0.15, 11.1, 11.3, 11.5], "RPBE": [-0.35, 0.11, 11.5, 11.7, 11.8], "bonds_at_the_saddle": "Ir–Cl 2.79 Å", "log10_prefactor": 12.7}, {"step": "IrCl(CO)3* + Si* → Ir(CO)3* + SiCl*", "rev-vdW-DF2": [-0.69, 0.37, 9.2, 9.8, 10.3], "r²SCAN+rVV10": [-0.66, 0.55, 7.2, 8.2, 8.9], "optB88-vdW": [-0.72, 0.36, 9.3, 9.9, 10.4], "RPBE": [-1.29, 0.34, 9.5, 10.1, 10.5], "bonds_at_the_saddle": "Ir–Cl 3.27 Å, Cl–Si 2.57 Å", "log10_prefactor": 13.1}, {"step": "IrCl(CO)3* → IrCl(CO)3(g)", "rev-vdW-DF2": [3.33, 3.33, -16.6, -10.5, -6.3], "r²SCAN+rVV10": [3.95, 3.95, -23.2, -16.0, -11.0], "optB88-vdW": [3.24, 3.24, -15.6, -9.7, -5.6], "RPBE": [1.56, 1.56, 2.3, 5.0, 6.9], "log10_prefactor": 18.7}], "SiH(CH3)3*": [{"step": "SiH(CH3)3* → Si(CH3)3* + H*, with no saddle by assumption", "values": "as above"}, {"step": "SiH(CH3)3* → SiH(CH3)3(g)", "rev-vdW-DF2": [0.43, 0.43, 10.6, 11.3, 11.8], "r²SCAN+rVV10": [0.56, 0.56, 9.2, 10.2, 10.8], "optB88-vdW": [0.55, 0.55, 9.4, 10.3, 10.9], "RPBE": [-0.34, 0.0, 13.0, 13.1, 13.1], "log10_prefactor": 15.1}, {"step": "SiH(CH3)3* → Si(CH3)3* + H*", "note": "Its top isn't a converged saddle, but is held where a learned potential's was.", "rev-vdW-DF2": [-1.47, 0.16, 10.6, 10.9, 11.1], "r²SCAN+rVV10": [-1.7, 0.15, 10.6, 10.9, 11.1], "optB88-vdW": [-1.39, 0.17, 10.4, 10.7, 11.0], "RPBE": [-1.08, 0.1, 11.1, 11.3, 11.5], "log10_prefactor": 12.2}], "CO*": [{"step": "CO* → CO(g)", "values": "as above"}, {"step": "CO* → C* + O*", "rev-vdW-DF2": [1.25, 3.12, -20.5, -14.8, -10.8], "r²SCAN+rVV10": [1.18, 3.24, -21.8, -15.9, -11.8], "optB88-vdW": [1.36, 3.23, -21.7, -15.8, -11.7], "RPBE": [1.66, 3.49, -24.5, -18.1, -13.6], "bonds_at_the_saddle": "C–O 1.82 Å", "log10_prefactor": 12.6}]}, "the_precursor_alone": {"about": "One dose and purge of the precursor on the clean face at 400 °C, in rev-vdW-DF2's simulation.", "gases_given_off_less_taken_up_per_nm2": {"CO(g)": 6700, "IrCl(CO)3(g)": -2200, "Cl2(g)": 1100, "Cl(g)": 0.019}, "left_on_each_nm2": {"Cl*": 7.8}, "doubt": "For its gases to leave at 400 °C, the model's crowding has to weaken their binding: Cl2's by at least 1.3 eV. On a real face they may stay, or react in another way.", "one_of_its_routes": "IrCl(CO)3(g) → Ir(s) + 1/2 Cl2(g) + 3 CO(g)", "steps": [{"step": "IrCl(CO)3(g) → IrCl(CO)3*", "values": "as above"}, {"step": "IrCl(CO)3* → IrCl(CO)2* + CO*, with no saddle by assumption", "values": "as above"}, {"step": "IrCl(CO)2* → IrCl(CO)* + CO*", "values": "as above"}, {"step": "IrCl(CO)* → IrCl* + CO*", "values": "as above"}, {"step": "IrCl* → Ir* + Cl*", "values": "as above"}, {"step": "CO* → CO(g)", "times": "3", "values": "as above"}, {"step": "2 Cl* → Cl2(g)", "times": "1/2", "note": "No minimum was found for Cl2*, whose pieces stand for it.", "rev-vdW-DF2": [3.61, 3.61, -22.0, -15.5, -10.9], "r²SCAN+rVV10": [4.18, 4.18, -28.1, -20.5, -15.2], "optB88-vdW": [3.5, 3.5, -20.9, -14.6, -10.1], "RPBE": [2.54, 2.54, -10.6, -6.1, -2.9], "log10_prefactor": 16.2}, {"step": "Ir* → Ir(s)", "values": "as above"}]}, "by_thermodynamics": {"about": "Each reactant's most favourable overall reaction by itself or with the film, whatever its rate, among the calculated solids and this network's gases, by rev-vdW-DF2's free energy at 300 °C.", "IrCl(CO)3": {"reaction": "IrCl(CO)3(g) → Ir(s) + 3/2 C(s) + 3/2 CO2(g) + 1/2 Cl2(g)", "electronic energy, and free energy at 200, 300 and 400 °C with each gas at 1 bar, in eV": {"rev-vdW-DF2": [-1.01, -1.26, -1.31, -1.36], "r²SCAN+rVV10": [-1.0, -1.25, -1.3, -1.35], "optB88-vdW": [-0.83, -1.08, -1.13, -1.18], "RPBE": [-0.26, -0.51, -0.56, -0.61]}, "agreement": "The functionals agree on the sign at 300 °C, where they differ by up to 0.75 eV, or 70% of its mean size."}, "SiH(CH3)3": {"reaction": "3 Ir(s) + SiH(CH3)3(g) → Ir3Si(s) + 1/2 C(s) + 5/2 CH4(g)", "electronic energy, and free energy at 200, 300 and 400 °C with each gas at 1 bar, in eV": {"rev-vdW-DF2": [-1.83, -2.56, -2.71, -2.85], "r²SCAN+rVV10": [-1.91, -2.64, -2.79, -2.94], "optB88-vdW": [-1.65, -2.38, -2.53, -2.67], "RPBE": [-1.81, -2.54, -2.69, -2.83]}, "agreement": "The functionals agree on the sign at 300 °C, where they differ by up to 0.26 eV, or 10% of its mean size."}}, "decomposition_in_the_gas": {"method": "Single points in Gaussian bases in our DFT code, on PBE0-D3(BJ) structures, for the single steps that a search with the learned potential OrbMol-v2 found likeliest. Saddles have transition-state theory's rates, and bonds that break without one a ceiling, from rejoining at every collision. The rates are for 10 Pa of the vapour in 100 Pa of N2, and are forward ones alone, so less is lost where the products rejoin. Surfaces, chains and routes of several steps aren't counted, and can be far faster. Against 5 measured rates of silanes' and aluminium alkyls' eliminations at high pressure, the rates were off by a mean factor of 18.1 in ωB97M-V, 19.8 in PBE0-D3(BJ) and 86.0 in r²SCAN-D4. As free-energy barriers, in ωB97M-V, 8 differences between them of over 0.2 eV (0.68 on average) were 29% off, and 100% had the right sign. So ωB97M-V missed our pass mark (tenfold, with differences under 50% off and 85% right in sign). No transition metal's rate was checked, nor the slowing at low pressure. These rates aren't in the simulation.", "IrCl(CO)3": {"fastest_at_400_°C": "IrCl(CO)3 → IrCl(CO)2 + CO", "log10 of a ceiling on the calculated channels' forward rate per second at 200, 300 and 400 °C": {"ωB97M-V": [0.7, 2.7, 3.9], "PBE0-D3(BJ)": [-0.1, 2.1, 3.5], "r²SCAN-D4": [0.0, 2.2, 3.6], "ωB97M(2)": [0.2, 2.4, 3.7], "CCSD(T)": [1.0, 2.9, 4.1]}}, "SiH(CH3)3": {"fastest_at_400_°C": "SiH(CH3)3 → Si(CH3)2 + CH4", "log10 of the calculated channels' forward rate per second at 200, 300 and 400 °C": {"ωB97M-V": [-21.5, -15.3, -10.8], "PBE0-D3(BJ)": [-20.0, -14.0, -9.5], "r²SCAN-D4": [-19.3, -13.0, -8.4], "ωB97M(2)": [-22.0, -15.7, -11.0], "CCSD(T)": [-21.1, -14.9, -10.3]}}}}, "simulated_growth": {"about": "Simulated every 25 °C. Growth is the metal's atoms a nm² in the last cycle, and counts from 0.15. It's unlimited, as in chemical vapour deposition, if it's over 30 or if a dose of the precursor by itself still deposits over a quarter as much after 200 to 1,900 s of it, on the shared steps, which lack any traps or routes that this cycle's add. That deposit may then still be changing, by tenfold or more. What one reactant deposits otherwise is named at about that share, and etching is a net loss of the metal. Such rates assume an endless supply of gas. Self-limited growth needn't be saturated, since the cycle may clear the residues that stop a reactant by itself. A window is where growth is self-limited, the metal's share of the deposit is within 9 at.% of the film's, the precursor doesn't go on depositing with its residues, and no foreign solid is named. One is named only if it's favoured at the end of every dose (in unlimited growth, of the precursor's), among the elements and the incomplete set of compounds, nearly all binary, that were calculated. The face also has to hold over one atom a nm² of each of its foreign elements, even if only in whole ligands, so a solid may be favoured within a window too. Of several, the one that gains most for each of its atoms is named, though another may be more stable. Where the cycles swing, and no solid passes that test in all of them, one that passes it in over half of them is named. All four functionals put every checked deposition from a halide, a carbonyl or RuO4 too far uphill, by about half of its enthalpy's mean size, so a lack of growth, or etching, may be false even where they agree.", "doubt": "The precursor's carbon has no sink in the model's main runs, so any that stays shuts the face, and limits the growth by assumption. A lack of deposition by the precursor alone, or a window's upper end, is therefore no sign that it's stable. In the other limit, if its carbon can also become graphite with no barrier, which may be too easy, the precursor alone first goes on depositing at 200 °C in rev-vdW-DF2. Only bare C atoms and chains become graphite, so any other fragments can jam the face, and delay that by over 100 K. IrCl3 (which is assumed to be as volatile as IrI3) leaves as fast as its vapour pressure in the model allows at 525 to 625 °C in rev-vdW-DF2; 575 to 650 °C in r²SCAN+rVV10; 550 to 650 °C in optB88-vdW. That rate is an upper bound, and the pressure can be several powers of ten off, so any etching, onset or end of growth there is unsure.", "rev-vdW-DF2": {"outcomes": {"50 to 125 °C": "no growth of Ir, with solid C favoured", "150 to 250 °C": "self-limited growth, with solid C favoured", "275 to 650 °C": "unlimited growth, with solid C favoured"}, "°C": [100, 150, 200, 250, 300, 350, 400], "Ir in a cycle": [0.012, 1.8, 16, 25, 49, 250, 1400], "Ir from the precursor alone, with no sink for its carbon": [0.019, 0, 0.16, 3.2, 39, 340, 2200], "Ir from the precursor alone, if its residues can form solids, and its carbon graphite, with no barrier": [0.019, 0, 0.16, 3.2, 39, 340, 2200], "still_changing_in_the_last_cycle": "100 °C", "earlier_cycles_that_did_grow_where_the_last_doesn't,_if_ten_or_more": {"125 °C": 11}, "C left in broken ligands by its first dose": [0, 0, 0, 0, 0, 0, 0], "at_125_°C_where_the_cycles_give_no_growth": {"left_on_each_nm2": {"CH3C*": 7.7, "SiCl*": 6.7, "SiCH3*": 0.75, "CH*": 0.18}}}, "r²SCAN+rVV10": {"outcomes": {"50 to 150 °C": "no growth of Ir, with solid C favoured", "175 to 300 °C": "self-limited growth, with solid C favoured", "325 to 650 °C": "unlimited growth, with solid C favoured"}, "°C": [100, 150, 200, 250, 300, 350, 400], "Ir in a cycle": [0.019, 0.068, 2.3, 22, 23, 36, 140], "Ir from the precursor alone, with no sink for its carbon": [0.021, 0, 0.0072, 0.16, 2.5, 26, 190], "Ir from the precursor alone, if its residues can form solids, and its carbon graphite, with no barrier": [0.021, 0, 0.0072, 0.16, 2.5, 26, 190], "earlier_cycles_that_did_grow_where_the_last_doesn't,_if_ten_or_more": {"125 °C": 12}, "C left in broken ligands by its first dose": [0, 0, 0, 0, 0, 0, 0], "at_150_°C_where_the_cycles_give_no_growth": {"left_on_each_nm2": {"CH3C*": 7.7, "SiCl*": 7.5, "CCO*": 0.34, "CH*": 0.22}, "most_limiting_step": "C2H2* → C2H2(g), in the dose and purge of IrCl(CO)3. Its barrier on the bare face is 3.38 eV. Made ten times faster both ways, it raises the growth a few cycles later from 0.068 to 0.12, the most of 15 tried that pile up no residue. Over the last 20 of 200 more cycles the mean growth is 0.12 with that haste, and 0.068 without."}}, "optB88-vdW": {"outcomes": {"50 to 100 °C": "no growth of Ir, with solid C favoured", "125 to 250 °C": "self-limited growth, with solid C favoured", "275 to 650 °C": "unlimited growth, with solid C favoured"}, "°C": [100, 150, 200, 250, 300, 350, 400], "Ir in a cycle": [0.035, 0.38, 18, 27, 52, 260, 1500], "Ir from the precursor alone, with no sink for its carbon": [0.029, 0, 0.14, 2.8, 34, 300, 2000], "Ir from the precursor alone, if its residues can form solids, and its carbon graphite, with no barrier": [0.029, 0, 0.14, 2.8, 34, 300, 2000], "C left in broken ligands by its first dose": [0, 0, 0, 0, 0, 0, 0], "at_100_°C_where_the_cycles_give_no_growth": {"left_on_each_nm2": {"CH3C*": 7.5, "SiCH3*": 4.0, "SiCl*": 2.7, "IrCl*": 0.27}}}, "RPBE": {"outcomes": {"50 to 150 °C": "no growth of Ir, with solid C favoured", "175 °C": "no growth of Ir", "200 to 225 °C": "unlimited growth", "250 to 275 °C": "unlimited growth, with solid C favoured", "300 to 400 °C": "unlimited growth", "425 to 650 °C": "unlimited growth, with solid C favoured"}, "°C": [100, 150, 200, 250, 300, 350, 400], "Ir in a cycle": [0, 0.008, 0.41, 4.9, 17, 120, 670], "Ir from the precursor alone, with no sink for its carbon": [0, 0, 0.13, 2.8, 19, 120, 700], "Ir from the precursor alone, if its residues can form solids, and its carbon graphite, with no barrier": [0, 0, 0.13, 2.8, 19, 120, 700], "C left in broken ligands by its first dose": [0, 0, 0, 0, 0, 0, 0], "at_175_°C_where_the_cycles_give_no_growth": {"left_on_each_nm2": {"SiCl*": 6.0, "IrCl*": 5.5, "SiCl2*": 0.14, "CH*": 0.051}, "most_limiting_step": "IrCl* → Ir* + Cl*, in the dose and purge of SiH(CH3)3. Its barrier on the bare face is 1.41 eV. Made ten times faster both ways, it raises the growth a few cycles later from 0.061 to 0.55, the most of 19 tried that pile up no residue. Over the last 20 of 200 more cycles the mean growth is 0.56 with that haste, and 0.06 without. It makes a bare adatom, which real growth may not need."}}, "rev-vdW-DF2, if every adsorbate crowds every other": {"50 to 175 °C": "no growth of Ir, with solid C favoured", "200 to 225 °C": "unlimited growth", "250 to 300 °C": "unlimited growth, with solid C favoured", "325 to 400 °C": "unlimited growth", "425 °C": "unlimited growth, with solid IrSi favoured", "450 to 650 °C": "unlimited growth"}, "rev-vdW-DF2, if a metal atom can join or leave the film with one halogen, as at a kink": {"50 to 125 °C": "no growth of Ir, with solid C favoured", "150 to 650 °C": "unlimited growth, with solid C favoured"}}, "one_simulated_cycle": {"about": "Cycle 16 of rev-vdW-DF2's simulation at 200 °C, on each nm². Only the largest amounts are given.", "doses": [{"dose": "IrCl(CO)3", "gases_given_off_less_taken_up": {"CO(g)": 47, "IrCl(CO)3(g)": -16, "SiHCl3(g)": 3.4, "C2H2(g)": 3.0, "HCl(g)": 2.9, "H2(g)": 0.58}, "left_after_its_purge": {"CH*": 7.5, "SiCl2*": 3.9, "Cl*": 0.42, "CCO*": 0.36, "CH2C*": 0.34, "SiCl3*": 0.32}}, {"dose": "SiH(CH3)3", "gases_given_off_less_taken_up": {"H2(g)": 9.9, "SiH(CH3)3(g)": -4.1, "C2H2(g)": 3.1, "SiHCl3(g)": 0.73, "HCl(g)": 0.5, "CO(g)": 0.19, "CH4(g)": 0.028}, "left_after_its_purge": {"SiCl*": 6.5, "CH3C*": 5.3, "CH*": 2.7, "SiCH3*": 1.1, "CH2C*": 0.21, "CCO*": 0.17}}]}, "simulated_window_up_to_400_°C": {"rev-vdW-DF2": "none", "r²SCAN+rVV10": "none", "optB88-vdW": "none", "RPBE": "none", "agreement": "No functional has one.", "rev-vdW-DF2, if every adsorbate crowds every other": "none", "rev-vdW-DF2, if a metal atom can join or leave the film with one halogen, as at a kink": "none", "self-limited growth, without the window's other conditions": {"rev-vdW-DF2": "150 to 250 °C", "r²SCAN+rVV10": "175 to 300 °C", "optB88-vdW": "125 to 250 °C", "RPBE": "none"}}}